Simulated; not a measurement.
{"formula": "Mn7FeO10Cl3", "space_group": "Fm-3m", "property": "electric field gradients and quadrupole couplings", "method": {"name": "r²SCAN+U (U = 1.7 eV on Mn and 2.5 eV on Fe)", "program": "dft", "known_error": "In our tests on 74 crystals, none a known magnet or with a U, 83 quadrupole couplings lay typically 10% from the measured ones, but small ones can be far off, and in four salts with nearly degenerate d orbitals Fe's Mössbauer splittings were mostly 1.6 to 3 times too large."}, "notes": ["The gradients are for atoms at rest. Vzz is the tensor's principal value of largest size. A coupling is the size of eQVzz/h, for the isotope's tabulated quadrupole moment Q (Stone, IAEA, INDC(NDS)-0833, 2021). A site's number counts its element's sites in the structure's order.", "The gradients are those of the magnetic state, whose order, uneven filling of the orbitals or slight distortion can give a site a gradient or an asymmetry that the structure's symmetry forbids. Where it makes a site's atoms differ, the largest is given. An NQR line leaves out the hyperfine field of that order, which would split it.", "The remaining notes are on the crystal's structure and ground state.", "In our tests on oxides, the gap in r²SCAN with a U missed measured ones by 0.5 eV on average, and was about as often too wide as too narrow.", "r²SCAN+U can choose the wrong magnetic order, or give one to a crystal that really has none."], "caution": "The crystal's structure or ground state is in some doubt; see the notes after the results.", "structure": {"cell": {"a": 13.144}, "sites": [["Mn", "4a", 0, 0, 0], ["Mn", "4b", 0.5, 0.5, 0.5], ["Mn", "48h", 0, 0.1761, 0.1761], ["Fe", "8c", 0.25, 0.25, 0.25], ["O", "32f", 0.1006, 0.1006, 0.1006], ["O", "48g", 0.0955, 0.25, 0.25], ["Cl", "24e", 0.3037, 0, 0]], "relaxed_in": "r²SCAN+U (U = 1.7 eV on Mn and 2.5 eV on Fe)", "starting_structure": "a calculated one from the Materials Project"}, "values": {"sites": {"Mn1": {"Vzz_1e21_V_per_m2": 0.0}, "Mn2": {"Vzz_1e21_V_per_m2": 0.0}, "Mn3": {"Vzz_1e21_V_per_m2": 7.56, "asymmetry": 0.18, "isotope": "55Mn", "quadrupole_coupling_size_MHz": 60.3, "highest_NQR_line_MHz": 18.0}, "Fe": {"Vzz_1e21_V_per_m2": 0.0}, "O1": {"Vzz_1e21_V_per_m2": -5.77, "asymmetry": 0.0, "isotope": "17O", "quadrupole_coupling_size_MHz": 3.57, "highest_NQR_line_MHz": 1.07}, "O2": {"Vzz_1e21_V_per_m2": -6.39, "asymmetry": 0.31, "isotope": "17O", "quadrupole_coupling_size_MHz": 3.96, "highest_NQR_line_MHz": 1.17}, "Cl": {"Vzz_1e21_V_per_m2": 5.78, "asymmetry": 0.0, "Vzz_axis": "along ⟨100⟩ (towards a neighbouring Mn)", "isotope": "35Cl", "quadrupole_coupling_size_MHz": 11.4, "highest_NQR_line_MHz": 5.71}}}, "ground_state": {"method": "r²SCAN+U", "program": "dft", "energy_above_hull_meV_per_atom": 0, "magnetic_order": "ferrimagnetic", "kind_of_order_is_decided_in_this_method": false}, "notes_on_the_results": {"notes": ["Among the atoms of Cl, Vzz lies along 3 different directions.", "By Löwdin's projections, Cl's p orbital along the axis of Vzz holds 1.84 electrons, and the two across it 1.91 each on average. These counts move charge from anions to cations, so they compare only between sites with like neighbours, and to about 0.03 electron. In our tests an imbalance of under 0.2 electron followed the gradient poorly.", "The remaining notes are on the crystal's structure and ground state.", "The magnetic order is undecided, since the lowest states are too close to rank with confidence.", "The gap depends on the order: in r²SCAN+U and on the same k-points, another state, with opposed spins and no net moment, has a gap that is 0.23 eV wider.", "The electrons with a U may settle in several states, and this is the lowest that a search found in this cell."]}, "run_times": {"this_property": ["r²SCAN+U single point with electric field gradients (42 atoms, 4×4×4 k-mesh, spin-polarised): 32 s on 16 vCPUs (AMD EPYC).", "r²SCAN+U single point (42 atoms, 4×4×4 k-mesh, spin-polarised): 58 s on 16 vCPUs (Intel Xeon).", "Together these used 24 vCPU-minutes."]}}